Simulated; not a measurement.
{"formula": "Ag2HgCl4", "space_group": "I-42m", "property": "effective masses", "method": {"name": "r²SCAN+rVV10 without spin–orbit coupling or phonons, as the bare bands' conductivity masses, averaged over each edge's carriers at 300 K", "program": "The DFT code and BoltzTraP2 26.3.1"}, "notes": ["A carrier's mass is the harmonic mean over directions.", "The distance to the next band is the least at one k-point, among the states within 0.1 eV of the edge.", "Spin–orbit coupling on its heavy atoms can change the masses markedly.", "Spin–orbit coupling splits a degenerate valence top, and can make the holes' density-of-states mass lighter.", "The remaining notes are on the crystal's structure and ground state.", "r²SCAN+rVV10 puts Cu's and Ag's filled d levels too high, so such a compound's gap is typically 1 to 2 eV too narrow, and can close."], "caution": "Some of these results are doubtful; see the notes after them.", "values": {"electron_mass_mₑ": 0.37, "electron_masses_by_direction_mₑ": {"in the ab plane": 0.35, "along c": 0.41}, "electron_density_of_states_mass_mₑ": 0.36, "effective_density_of_conduction_states_at_300_K_per_cm3": 5.3e+18, "conduction_bottom_at": "Γ", "distance_to_the_next_conduction_band_eV": 3.07, "hole_mass_mₑ": 2.2, "hole_masses_by_direction_mₑ": {"in the ab plane": 2.4, "along c": 1.9}, "hole_density_of_states_mass_mₑ": 3.4, "effective_density_of_valence_states_at_300_K_per_cm3": 1.6e+20, "valence_top_at": "Γ", "distance_to_the_next_valence_band_eV": 0.0}, "structure": {"cell": {"a": 5.414, "c": 12.544}, "sites": [["Ag", "4d", 0, 0.5, 0.25], ["Hg", "2a", 0, 0, 0], ["Cl", "8i", 0.2718, 0.2718, 0.1135]], "relaxed_in": "r²SCAN+rVV10", "starting_structure": "a calculated one, made by putting other elements into a structure from the Materials Project or the Crystallography Open Database and relaxing it with the learned potential PET-OMat"}, "ground_state": {"method": "r²SCAN+rVV10", "program": "dft", "energy_above_hull_meV_per_atom": 87, "magnetic_order": "none"}, "notes_on_the_results": {"notes": ["Two bands meet at the valence top, to within 5 meV.", "The gap of these bands, 1.47 eV, is well under HSE06's with spin–orbit coupling, 2.49, so their edges may be other states than the real ones, or have other shapes."], "on_the_method": {"known_error": "These bands' gap is far from HSE06's, which our tests don't cover, and a light band's mass can then be off by a factor of two or more."}}, "run_times": {"this_property": ["r²SCAN+rVV10 single point with band energies, 2 runs (7 atoms, 75 k-points): 12 s (bands at 38 k-points) and 16 s (bands at 29 k-points) on 4 vCPUs (Intel Xeon).", "r²SCAN+rVV10 single point with band energies, 4 runs (7 atoms, 75 k-points): from 11 s (bands at 125 k-points) to 16 s (bands at 159 k-points) on 16 vCPUs (Intel Xeon), summing to 51 s.", "BoltzTraP2, band interpolation and Boltzmann transport (7 atoms, 4 bands, 327 irreducible k-points): 12 s on 4 vCPUs (Intel Xeon).", "Together these used 16 vCPU-minutes."]}}